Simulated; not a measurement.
{"formula": "CsNaPdAs2", "space_group": "Cmcm", "property": "relaxed structure and formation energy", "method": {"name": "r²SCAN+rVV10", "program": "dft"}, "notes": ["A learned potential took the relaxation's first steps, and DFT finished it. No distortion of lower symmetry was looked for, except any that an order of spins or orbitals brings, so the crystal may be unstable against one.", "The hull is built from a list of measured and predicted phases of these elements, in the same method. Most of those were relaxed by a learned potential and then loosely by DFT, which in a few left the potential's cell as it was.", "In our tests the cohesive energies of 22 transition metals missed by 0.4 eV per atom on average, and a compound carries its elements' errors in proportion.", "Our list of phases has no other structure of this formula, so none was compared."], "caution": "Some of these results are doubtful; see the notes after them.", "values": {"formation_energy_eV_per_atom": -0.602, "energy_above_hull_meV_per_atom": 1, "cohesive_energy_eV_per_atom": 3.1, "band_gap_eV": 0.8, "gap_is_direct": false, "least_direct_gap_eV": 0.99, "density_g_per_cm3": 5.14, "volume_Å3_per_atom": 26.64, "magnetic_order": "none", "dimensions_of_bonding": 3, "is_polar": false, "nearest_neighbours_Å": {"As–As": 2.4, "Pd–As": 2.51, "Na–Pd": 2.99, "Cs–As": 3.67}, "neighbours": {"Cs": "8 As (2 at 3.67, 2 at 3.75 and 4 at 3.76 Å) and 2 Na at 3.69 Å [distorted CsAs₈ cube]", "Na": "2 Pd at 2.99 Å, 6 As (2 at 3.18 and 4 at 3.37 Å) and 2 Cs at 3.69 Å", "Pd": "4 As at 2.51 Å, 2 Pd at 2.99 Å and 2 Na at 2.99 Å", "As": "1 As at 2.40 Å, 2 Pd at 2.51 Å, 3 Na (1 at 3.18 and 2 at 3.37 Å) and 4 Cs (1 at 3.67, 1 at 3.75 and 2 at 3.76 Å)"}, "shortest_distances_of_other_pairs_Å": {"Cs–Cs": 3.94, "Cs–Pd": 3.97}, "lowest_mixture_of_other_formulas": [{"formula": "Cs2PdAs2", "space_group": "Cmcm", "share_of_atoms": 0.5, "formation_energy_eV_per_atom": -0.656, "structure_is_from": "the Materials Project"}, {"formula": "Na2PdAs2", "space_group": "P2_1/c", "share_of_atoms": 0.5, "formation_energy_eV_per_atom": -0.551, "structure_is_from": "our own calculations"}], "energy_above_that_mixture_meV_per_atom": 1}, "structure": {"cell": {"a": 6.901, "b": 12.899, "c": 5.986}, "sites": [["Cs", "4c", 0, 0.4006, 0.25], ["Na", "4c", 0, 0.799, 0.25], ["Pd", "4a", 0, 0, 0], ["As", "8g", 0.1739, 0.125, 0.25]], "relaxed_in": "r²SCAN+rVV10", "before_relaxation": {"source": "a calculated one, made by putting other elements into a structure from the Materials Project or the Crystallography Open Database and relaxing it with the learned potential PET-OMat", "space_group": "Cmcm", "cell": {"a": 6.988, "b": 12.964, "c": 6.256}, "sites": [["Cs", "4c", 0, 0.3998, 0.25], ["Na", "4c", 0, 0.7994, 0.25], ["Pd", "4a", 0, 0, 0], ["As", "8g", 0.1735, 0.1221, 0.25]]}}, "notes_on_the_results": {"notes": ["Through its 6 As, Na shares edges with 6 Na and 4 Pd, and corners with 4 Pd. Through its 4 As, Pd shares edges with 4 Na and 2 Pd, and corners with 4 Na. That count leaves out Cs.", "The formation energy is relative to bcc Cs, bcc Na, fcc Pd (ferromagnetic in r²SCAN+rVV10, unlike the real metal; the moments lower that metal by about 10 meV per Pd atom) and grey As.", "The relaxed crystal is itself among the listed phases, one from our own calculations.", "No moments survive from a start with parallel spins.", "The band gap is indirect, from the zone-boundary point k = (0, 1, 0) to the zone-boundary point k = (0.5, 0.5, 0). The least direct gap lies at a point near k = (0.54, 0, 0). Here k is in the reciprocal axes of the conventional cell.", "At its size, the gap in r²SCAN+rVV10 is typically 20 to 40% too narrow, by our tests, and can be under half the real one."], "on_the_method": {"known_error": "On compounds with a large volume per atom in our tests, it missed measured formation enthalpies by 0.06 eV per atom and volumes by 1.7% on average. Its competing phases and elements may have used any of our builds. Put on one zero, their energies agreed within 0.13 meV per atom in nine of ten, but about one magnetic run in fifty ended in another state."}}, "run_times": {"relaxation_and_ground_state": ["r²SCAN+rVV10 single point, 3 runs (10 atoms): from 17 s (36 k-points, spin-polarised) to 26 s (192 k-points) on 4 vCPUs (Intel Xeon), summing to 65 s.", "r²SCAN+rVV10 relaxation (10 atoms, 96 k-points, 6 steps): 10 s on 16 vCPUs (AMD EPYC).", "r²SCAN+rVV10 single point with band energies, 2 runs (10 atoms, 96 k-points): 7 s (bands at 52 k-points) and 8 s (bands at 95 k-points) on 16 vCPUs (AMD EPYC).", "r²SCAN+rVV10 single point with band energies, 2 runs (10 atoms, 96 k-points, bands at 15 k-points): 16 to 20 s each on 4 vCPUs (Intel Xeon).", "Together these used 13 vCPU-minutes."]}}